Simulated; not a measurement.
{"formula": "AgSbF6", "space_group": "Fm-3m", "property": "Mössbauer parameters", "of": {"nucleus": "121Sb"}, "method": {"name": "r²SCAN", "program": "dft", "known_error": "In our tests its isomer shifts missed 16 measured ones by 0.5 mm/s on average, and its quadrupole couplings missed 83 measured ones of various elements, three of them Sb's, by 10% in the median."}, "notes": ["The parameters are for atoms at rest. Velocities are for the γ ray of 37.13 keV.", "The isomer shift is against InSb, from the density at the nucleus by a straight line that is fitted to the measured shifts of 16 sites. In our tests that line put InSb itself at +0.47 mm/s, and not at zero. How well it ranks similar crystals hasn't been tested.", "The values leave out spin–orbit coupling.", "The remaining notes are on the crystal's structure and ground state.", "r²SCAN puts Cu's and Ag's filled d levels too high, so such a compound's gap is typically 1 to 2 eV too narrow, and can close."], "caution": "The crystal's structure or ground state is in some doubt; see the notes after the results.", "values": {"sites": {"Sb": {"isomer_shift_mm_per_s": 9.5, "quadrupole_coupling_mm_per_s": 0}}}, "structure": {"cell": {"a": 8.64}, "sites": [["Ag", "4a", 0, 0, 0], ["Sb", "4b", 0.5, 0.5, 0.5], ["F", "24e", 0.2802, 0, 0]], "relaxed_in": "r²SCAN", "starting_structure": "a calculated one from the Open Quantum Materials Database"}, "ground_state": {"method": "r²SCAN", "program": "dft", "energy_above_hull_meV_per_atom": 19, "magnetic_order": "none"}, "notes_on_the_results": {"notes": ["By Löwdin's projections, Sb's valence shell holds 0.89 s and 1.42 p electrons. These counts move charge from anions to cations, so they compare only between sites with like neighbours, and to about 0.03 electron. In a few test crystals an s electron was worth about −19 mm/s of shift, and a p electron +1.", "The remaining notes are on the crystal's structure and ground state.", "The crystal lies 19 meV per atom above another structure of this formula, a measured one (COD 1509330) in space group Ia-3."]}, "run_times": {"this_property": ["r²SCAN single point with electric field gradients (8 atoms, 6×6×6 k-mesh): 4 s on 4 vCPUs (AMD EPYC).", "r²SCAN single point (8 atoms, 6×6×6 k-mesh): 5 s on 4 vCPUs (AMD EPYC).", "Together these used 36 vCPU-seconds."]}}